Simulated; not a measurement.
{"series": "on several surfaces: first CH₄ dissociates at a bond to H; and in this step the two parts join again and leave", "what_changes": "the surface", "about": "These values are gathered from the members' own records, and the series may have further members that aren't given here. A pair of members is compared in the methods that have both. The methods disagree on it if two put it in opposite orders, each by more than any stated margin, and it's otherwise too close to tell if one is within that margin. Signs are counted likewise. A percentage is null where the mean size is within the margin. Agreement between methods doesn't show that they're right.", "quantities": [{"quantity": "the barrier from the lowest earlier minimum on the surface to the saddle, in eV", "methods_and_checks": [{"for": ["bare Al(111)", "bare Cu(111)", "bare Ir(111)", "bare Mo(110)", "bare Pt(111)", "bare Ru(0001)", "bare Ta(110)", "bare W(110)"], "about": "Plane-wave PAW DFT on slabs in the DFT code, with no zero-point terms. A learned potential proposed the structures, r²SCAN+rVV10 converged them, and any other method is a single point on those. Too few measurements were found to check this sort of step. Against the barrier to H₂'s desorption from Cu(111), derived from experiments, r²SCAN+rVV10 was 0.10 eV too high (11% of its size). On the same structures the error was 0.01 eV (1%) in rev-vdW-DF2, 0.01 eV (1%) in RPBE. RPBE has no dispersion term, so can put a state that dispersion binds, as it does a large adsorbed molecule, far too high. The methods' agreement is therefore also counted without it."}, {"for": ["bare Co(0001)", "bare Rh(111)"], "about": "Plane-wave PAW DFT on slabs in the DFT code, with no zero-point terms. A learned potential proposed the structures, r²SCAN+rVV10 converged them, and any other method is a single point on those. Too few measurements were found to check this sort of step. Against the barrier to H₂'s desorption from Cu(111), derived from experiments, r²SCAN+rVV10 was 0.10 eV too high (11% of its size). On the same structures the error was 0.01 eV (1%) in rev-vdW-DF2, 0.01 eV (1%) in RPBE. The methods' agreement is therefore also counted without them."}], "members": [{"member": "bare Al(111)", "r²SCAN+rVV10": 0.97, "rev-vdW-DF2": 0.99, "RPBE": 0.95}, {"member": "bare Co(0001)", "note": "Its own record lists a doubt.", "r²SCAN+rVV10": 1.24, "rev-vdW-DF2": 1.08, "RPBE": 1.01}, {"member": "bare Cu(111)", "r²SCAN+rVV10": 0.98, "rev-vdW-DF2": 0.78, "RPBE": 0.67}, {"member": "bare Ir(111)", "r²SCAN+rVV10": 0.68, "rev-vdW-DF2": 0.66, "RPBE": 0.62}, {"member": "bare Mo(110)", "note": "Its own record lists a doubt.", "r²SCAN+rVV10": 1.58, "rev-vdW-DF2": 1.47, "RPBE": 1.35}, {"member": "bare Pt(111)", "note": "Its own record lists a doubt.", "r²SCAN+rVV10": 0.85, "rev-vdW-DF2": 0.78, "RPBE": 0.78}, {"member": "bare Rh(111)", "note": "Its own record lists a doubt.", "r²SCAN+rVV10": 0.64, "rev-vdW-DF2": 0.54, "RPBE": 0.38}, {"member": "bare Ru(0001)", "r²SCAN+rVV10": 1.18, "rev-vdW-DF2": 1.07, "RPBE": 0.87}, {"member": "bare Ta(110)", "r²SCAN+rVV10": 2.08, "rev-vdW-DF2": 1.9, "RPBE": 1.83}, {"member": "bare W(110)", "r²SCAN+rVV10": 1.8, "rev-vdW-DF2": 1.56, "RPBE": 1.38}], "agreement": {"margin": 0.03, "rev-vdW-DF2 against r²SCAN+rVV10": {"on_each_member's_sign": {"agree": 10, "disagree": 0}, "on_each_pair's_order": {"agree": 42, "disagree": 0, "too_close_to_tell": 3}, "mean_difference": -0.117, "mean_absolute_difference_as_percent_of_the_mean_size": 10.1, "mean_absolute_difference_in_changes_between_members_as_percent_of_their_mean_size": 17.0}, "RPBE against r²SCAN+rVV10": {"on_each_member's_sign": {"agree": 10, "disagree": 0}, "on_each_pair's_order": {"agree": 41, "disagree": 2, "too_close_to_tell": 2}, "mean_difference": -0.216, "mean_absolute_difference_as_percent_of_the_mean_size": 18.0, "mean_absolute_difference_in_changes_between_members_as_percent_of_their_mean_size": 26.2}}}, {"quantity": "the largest rise on the whole way from the reactants to the products, any desorption included, in eV", "methods_and_checks": [{"for": ["bare Al(111)", "bare Cu(111)", "bare Ir(111)", "bare Mo(110)", "bare Pt(111)", "bare Ru(0001)", "bare Ta(110)", "bare W(110)"], "about": "Plane-wave PAW DFT on slabs in the DFT code, with no zero-point terms. A learned potential proposed the structures, r²SCAN+rVV10 converged them, and any other method is a single point on those. Too few measurements were found to check this sort of step. Against the barrier to H₂'s desorption from Cu(111), derived from experiments, r²SCAN+rVV10 was 0.10 eV too high (11% of its size). On the same structures the error was 0.01 eV (1%) in rev-vdW-DF2, 0.01 eV (1%) in RPBE. RPBE has no dispersion term, so can put a state that dispersion binds, as it does a large adsorbed molecule, far too high. The methods' agreement is therefore also counted without it."}, {"for": ["bare Co(0001)", "bare Rh(111)"], "about": "Plane-wave PAW DFT on slabs in the DFT code, with no zero-point terms. A learned potential proposed the structures, r²SCAN+rVV10 converged them, and any other method is a single point on those. Too few measurements were found to check this sort of step. Against the barrier to H₂'s desorption from Cu(111), derived from experiments, r²SCAN+rVV10 was 0.10 eV too high (11% of its size). On the same structures the error was 0.01 eV (1%) in rev-vdW-DF2, 0.01 eV (1%) in RPBE. The methods' agreement is therefore also counted without them."}], "members": [{"member": "bare Al(111)", "r²SCAN+rVV10": 0.97, "rev-vdW-DF2": 0.99, "RPBE": 0.95}, {"member": "bare Co(0001)", "note": "Its own record lists a doubt.", "r²SCAN+rVV10": 1.24, "rev-vdW-DF2": 1.08, "RPBE": 1.01}, {"member": "bare Cu(111)", "r²SCAN+rVV10": 0.98, "rev-vdW-DF2": 0.78, "RPBE": 0.67}, {"member": "bare Ir(111)", "r²SCAN+rVV10": 0.68, "rev-vdW-DF2": 0.66, "RPBE": 0.62}, {"member": "bare Mo(110)", "note": "Its own record lists a doubt.", "r²SCAN+rVV10": 1.58, "rev-vdW-DF2": 1.47, "RPBE": 1.35}, {"member": "bare Pt(111)", "note": "Its own record lists a doubt.", "r²SCAN+rVV10": 0.85, "rev-vdW-DF2": 0.78, "RPBE": 0.78}, {"member": "bare Rh(111)", "note": "Its own record lists a doubt.", "r²SCAN+rVV10": 0.64, "rev-vdW-DF2": 0.54, "RPBE": 0.38}, {"member": "bare Ru(0001)", "r²SCAN+rVV10": 1.18, "rev-vdW-DF2": 1.07, "RPBE": 0.87}, {"member": "bare Ta(110)", "r²SCAN+rVV10": 2.08, "rev-vdW-DF2": 1.9, "RPBE": 1.83}, {"member": "bare W(110)", "r²SCAN+rVV10": 1.8, "rev-vdW-DF2": 1.56, "RPBE": 1.38}], "agreement": {"margin": 0.03, "rev-vdW-DF2 against r²SCAN+rVV10": {"on_each_member's_sign": {"agree": 10, "disagree": 0}, "on_each_pair's_order": {"agree": 42, "disagree": 0, "too_close_to_tell": 3}, "mean_difference": -0.117, "mean_absolute_difference_as_percent_of_the_mean_size": 10.1, "mean_absolute_difference_in_changes_between_members_as_percent_of_their_mean_size": 17.0}, "RPBE against r²SCAN+rVV10": {"on_each_member's_sign": {"agree": 10, "disagree": 0}, "on_each_pair's_order": {"agree": 41, "disagree": 2, "too_close_to_tell": 2}, "mean_difference": -0.216, "mean_absolute_difference_as_percent_of_the_mean_size": 18.0, "mean_absolute_difference_in_changes_between_members_as_percent_of_their_mean_size": 26.2}}}, {"quantity": "the reaction energy, in eV", "methods_and_checks": [{"for": ["bare Al(111)", "bare Cu(111)", "bare Ir(111)", "bare Mo(110)", "bare Pt(111)", "bare Ru(0001)", "bare Ta(110)", "bare W(110)"], "about": "Plane-wave PAW DFT on slabs in the DFT code, with no zero-point terms. A learned potential proposed the structures, r²SCAN+rVV10 converged them, and any other method is a single point on those. Too few measurements were found to check this sort of step. Against the barrier to H₂'s desorption from Cu(111), derived from experiments, r²SCAN+rVV10 was 0.10 eV too high (11% of its size). On the same structures the error was 0.01 eV (1%) in rev-vdW-DF2, 0.01 eV (1%) in RPBE. RPBE has no dispersion term, so can put a state that dispersion binds, as it does a large adsorbed molecule, far too high. The methods' agreement is therefore also counted without it."}, {"for": ["bare Co(0001)", "bare Rh(111)"], "about": "Plane-wave PAW DFT on slabs in the DFT code, with no zero-point terms. A learned potential proposed the structures, r²SCAN+rVV10 converged them, and any other method is a single point on those. Too few measurements were found to check this sort of step. Against the barrier to H₂'s desorption from Cu(111), derived from experiments, r²SCAN+rVV10 was 0.10 eV too high (11% of its size). On the same structures the error was 0.01 eV (1%) in rev-vdW-DF2, 0.01 eV (1%) in RPBE. The methods' agreement is therefore also counted without them."}], "members": [{"member": "bare Al(111)", "r²SCAN+rVV10": -0.73, "rev-vdW-DF2": -0.66, "RPBE": -1.12}, {"member": "bare Co(0001)", "note": "Its own record lists a doubt.", "r²SCAN+rVV10": 0.51, "rev-vdW-DF2": 0.18, "RPBE": -0.52}, {"member": "bare Cu(111)", "r²SCAN+rVV10": -0.33, "rev-vdW-DF2": -0.66, "RPBE": -1.28}, {"member": "bare Ir(111)", "rev-vdW-DF2": 0.1, "RPBE": -0.48}, {"member": "bare Mo(110)", "note": "Its own record lists a doubt.", "r²SCAN+rVV10": 1.12, "rev-vdW-DF2": 0.92, "RPBE": 0.24}, {"member": "bare Pt(111)", "note": "Its own record lists a doubt.", "r²SCAN+rVV10": 0.44, "rev-vdW-DF2": 0.23, "RPBE": -0.34}, {"member": "bare Rh(111)", "note": "Its own record lists a doubt.", "r²SCAN+rVV10": 0.25, "rev-vdW-DF2": 0.06, "RPBE": -0.67}, {"member": "bare Ru(0001)", "r²SCAN+rVV10": 0.73, "rev-vdW-DF2": 0.54, "RPBE": -0.23}, {"member": "bare Ta(110)", "r²SCAN+rVV10": 1.72, "rev-vdW-DF2": 1.33, "RPBE": 0.73}, {"member": "bare W(110)", "r²SCAN+rVV10": 1.27, "rev-vdW-DF2": 0.96, "RPBE": 0.3}]}]}